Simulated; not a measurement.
{"formula": "BaO", "space_group": "P6_3/mmc", "property": "point defect", "of": {"defect": "interstitial Ba"}, "method": {"name": "HSE06 supercell at one k-point, with the atoms held where r²SCAN left them after a search in PBEsol, and corrected for its size", "program": "VASP 6.6.1, with our DFT code for the band gap and the permittivities, and pydefect 0.10.1 for the correction", "known_error": "This sort of defect wasn't checked systematically, but donors' levels deeper than 0.1 eV were 0.3 eV from measured ones on average, and anion vacancies' 0.5 eV."}, "notes": ["Charges from +2 to 0 were calculated, in a supercell of 48 atoms whose images lie 10.1 Å apart. There, at one mean-value k-point, away from Γ, VASP relaxed five defect structures with PBEsol, and then, with r²SCAN, the best at each charge that the defect held. A relaxation stops, often at its first step in the second functional, once it is predicted to gain under 4 meV more in the first or 8 meV in the second, and that gain is counted. One that runs out of steps may have up to 50 meV left. The size correction (after Kumagai and Oba) uses a static permittivity of 16 to 38 by axis.", "Only the nearest neighbours are listed, so longer bonds may be left out.", "The remaining notes are on the crystal's structure and ground state.", "A real form can lie above another if it is made at high pressure or temperature. DFT can also misrank two forms, as r²SCAN puts rutile above anatase, and hcp Co above bcc.", "The gap in r²SCAN is typically 20 to 30% too narrow, by our tests."], "caution": "Some of these results are doubtful; see the notes after them.", "values": {"host_band_gap_eV": 3.81, "stable_charges": null, "transition_levels": [{"charges": "+2/+1", "above_valence_band_eV": null, "below_conduction_band_eV": null}, {"charges": "+1/0", "above_valence_band_eV": null, "below_conduction_band_eV": null}]}, "structure": {"cell": {"a": 3.787, "c": 6.616}, "sites": [["Ba", "2c", "1/3", "2/3", 0.25], ["O", "2a", 0, 0, 0]], "relaxed_in": "r²SCAN", "starting_structure": "a calculated one from the Materials Project"}, "ground_state": {"method": "r²SCAN", "program": "our DFT code", "energy_above_hull_meV_per_atom": 15, "magnetic_order": "none"}, "notes_on_the_results": {"notes": ["VASP then ran HSE06 on two of the defect's structures and on the perfect cell, with the atoms held. Those are the states that were stable in r²SCAN or might become so, and the hybrid hasn't tested any other charge. The valence-band top is the perfect cell's highest level, moved by r²SCAN's step from its k-point to the true top, and the gap of 3.8 eV is HSE06's by our DFT code.", "As the Fermi level rises through the gap, the defect's charge seems to go from +2 to +1, then 0. (+2/+1) isn't settled: at a charge of +1, the search for a trapped electron found only one that has at most a quarter of its orbital on any one atom, and whose depth this method can't give. (+1/0) isn't settled: at a charge of +1, the search for a trapped electron found only one that has at most a quarter of its orbital on any one atom, and whose depth this method can't give. It isn't known whether the defect can turn negative.", "Counting from the valence-band top, the study from r²SCAN's energies, in the same gap, has (+2/+1) not settled; (+1/0) not settled. Not all of that study's levels are settled.", "At a charge of +2, it has 3 O at 2.46 Å and 3 Ba at 2.98 Å, and 3 Ba atoms have moved 0.7 Å away from it.", "In HSE06 some of the charge is in a band at a charge of +1, so that state is left out.", "These further numbers aren't settled. A state at a charge of +1 isn't counted, since some of the charge is in a band. If it is counted, then by HSE06's own states, at +2 and +1, (+2/+1) lies 0.16 eV below the conduction-band bottom. The energy of an electron in a wide orbital depends on the cell. At its one k-point, the perfect crystal's lowest empty level lies 0.25 eV above the conduction-band bottom, and the electron gains up to 0.13 eV by exchange with itself.", "HSE06 often makes so wide a gap too narrow, by a few tenths of an eV or, in the widest, by over 2 eV, so levels may lie further from one edge or both than is given, and one just inside the true gap may be missed.", "The remaining notes are on the crystal's structure and ground state.", "The crystal lies 15 meV per atom above another structure of this formula, a measured one (COD 9008599) in space group Fm-3m."]}, "run_times": {"this_property": ["Our DFT code, r²SCAN single point (4 atoms, 144 k-points): 4 s on 4 vCPUs (Intel Xeon).", "Our DFT code, HSE06 single point with band energies (4 atoms, 144 k-points, bands at 1 k-point): 7 s on 16 vCPUs (AMD EPYC).", "Our DFT code, r²SCAN single point with band energies (4 atoms, 320 k-points, bands at 4 k-points): 7 s on 4 vCPUs (Intel Xeon Platinum 8259CL).", "Our DFT code, r²SCAN DFPT Γ-point phonons, permittivity and Born charges with their ground state (4 atoms, 196 k-points, 196-point k-mesh for the density and further k-points of its own for the field's response): 15 s on 4 vCPUs (Intel Xeon 6975P-C).", "pydefect, finite-size charge corrections, 9 runs: 2 to 3 s each on 4 vCPUs (AMD EPYC), summing to 19 s.", "Its runs, timed or not, include those on the perfect crystal, and the semilocal search for the defect's structures."]}}